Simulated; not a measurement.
{"formula": "PdPtAuZn", "space_group": "P4mm", "property": "optical response and colour of a metal", "method": {"name": "r²SCAN", "program": "dft", "known_error": "In our tests on 21 metals, its reflectance near 633 nm missed the measured one by 4 percentage points in the median, but by 19 to 28 in copper, TiN and AuAl₂, and in an earlier test by 38 in VN."}, "notes": ["The spectrum is that of independent particles, without local fields or spin–orbit coupling. The free electrons' damping isn't calculated, but taken as 0.1 eV. The transitions between bands are smeared by 0.1 eV, and their lifetimes, which would smooth peaks and dips, are left out.", "A reflectance is a flat surface's at normal incidence, and the colour is that of its mirror reflection in daylight. They and ε are means over polarisations. The film is free-standing and has that mean ε, and the sunlight is AM1.5G. The sphere is far smaller than the wavelength, and a value for a range is a mean over photon energy.", "r²SCAN puts the filled d bands of Au too high, so any transitions from them begin too low, in a true metal by some tenths of an eV.", "The lowest plasmon is taken as the first energy at which ε₁ rises through zero with an ε₂ under 2, or under 5 if that zero is sharp."], "structure": {"cell": {"a": 2.906, "c": 7.169}, "sites": [["Pd", "1a", 0, 0, 0], ["Pt", "1a", 0, 0, 0.4456], ["Au", "1b", 0.5, 0.5, 0.7263], ["Zn", "1b", 0.5, 0.5, 0.2223]], "relaxed_in": "r²SCAN", "starting_structure": "a calculated one from the Alexandria database"}, "values": {"unscreened_plasma_energy_of_free_electrons_eV": 6.87, "least_unscreened_plasma_energy_over_polarisations_eV": 6.76, "polarisation_of_plasmon_and_onset": "none, as they are those of the mean ε", "lowest_plasmon_eV": null, "interband_onset_eV": null, "reflectance_percent": {"450 nm": 54, "550 nm": 61, "633 nm": 62, "650 nm": 61}, "permittivity_at_633_nm": {"ε1": -7.2, "ε2": 21}, "interband_ε2": {"0.5 eV": 27, "0.75 eV": 17, "1 eV": 15, "1.25 eV": 16, "1.5 eV": 20, "2 eV": 19, "3 eV": 9.8, "5 eV": 5.4}, "plasmonic_quality_−ε1/ε2_at_633_nm": 0.34, "colour_CIELAB": {"L*": 82, "a*": 1, "b*": 6, "C*": 6}, "sunlight_absorbed_by_an_opaque_piece_percent": 34, "daylight_through_a_10_nm_film_percent": 27, "width_of_hyperbolic_range_eV": 0.0, "absorption_of_a_small_sphere_in_water_um2_per_um3": {"400 to 700 nm": 20, "700 to 1350 nm": 5.7}, "mean_interband_ε2_from_800_to_2500_nm": 17}, "ground_state": {"method": "r²SCAN", "program": "dft", "energy_above_hull_meV_per_atom": 25, "magnetic_order": "none"}, "notes_on_the_results": {"notes": ["The free electrons' plasma energy is 6.87 eV (6.9 across c and 6.8 along c). The mean ε₁ first rises through zero at 4.59 eV, but with an ε₂ of 5.6 that is too damped to count as a plasmon. The mean ε has no plasmon up to 24 eV.", "Up to 8 eV, the mean ε₂ of the transitions between bands has a local peak of 20 at 1.9 eV. It is already over 1 at 0.3 eV, the lowest energy that is looked at, so no onset is given.", "The absorption of a small sphere of it in water has no strong, clear peak between 0.5 and 5 eV, but rises to 64 μm² per μm³ by 5 eV. The sphere's plasmon needs ε₁ near −3.5 and a small ε₂.", "From 4.56 eV to 4.88 eV, ε₁ is negative for one polarisation and positive for another. But to count as hyperbolic it has to be larger in size than ε₂ in both, and no such range is 0.05 eV wide. Within that stretch it comes nearest at 4.62 eV, where ε is 0.15 + 5.5i across c and −0.16 + 5.9i along c."]}, "run_times": {"this_property": ["r²SCAN single point with independent-particle optics (4 atoms, 968 k-points, 484-point k-mesh for the optics, 65 bands, k·p interpolation between the k-points): 47 s on 4 vCPUs (AMD EPYC)."]}}